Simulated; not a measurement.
{"formula": "BaY6Si3B6O24F2", "space_group": "P3m1", "property": "Bader charges", "method": {"name": "r²SCAN, with Bader's analysis of the density", "program": "our DFT code", "known_error": "In our tests on over 100 crystals, our DFT code's and VASP's mean charges of an element differed by 0.01 e in the median, and by about 0.3 e at most, in perchlorates, where our DFT code's match a calculation with all the electrons."}, "notes": ["Sites are numbered by element in the order of the structure's list, and are given only where an element's atoms differ by 0.05 e or more.", "A Bader charge is not an oxidation state: in a salt it's usually smaller, and in an alloy it also counts how the atoms share the space.", "Our own script averages the atoms' charges, and gives any maximum of the density on a bond between two like atoms of a non-metal or metalloid to those atoms.", "The remaining notes are on the crystal's structure and ground state.", "The gap in r²SCAN is typically 20 to 30% too narrow, by our tests."], "structure": {"cell": {"a": 10.644, "c": 4.687}, "sites": [["Ba", "1a", 0, 0, -0.0074], ["Y", "3d", 0.2151, 0.7849, 0.0511], ["Y", "3d", 0.7842, 0.2158, 0.0038], ["Si", "3d", 0.4927, 0.5073, 0.6022], ["B", "6e", 0.2505, 0.0002, 0.5223], ["O", "3d", 0.1105, 0.8895, 0.4007], ["O", "3d", 0.4262, 0.5738, 0.8221], ["O", "3d", 0.5694, 0.4306, 0.7713], ["O", "3d", 0.856, 0.144, 0.4076], ["O", "6e", 0.002, 0.263, 0.8243], ["O", "6e", 0.0261, 0.3922, 0.3806], ["F", "1b", "1/3", "2/3", 0.2585], ["F", "1c", "2/3", "1/3", 0.2064]], "relaxed_in": "r²SCAN", "starting_structure": "a calculated one from the Materials Project"}, "values": {"mean_charges_e": {"Ba": 1.66, "Y": 2.32, "Si": 3.32, "B": 2.43, "O": -1.6, "F": -0.83}, "charges_of_unlike_sites_e": {"O1": -1.63, "O2": -1.58, "O3": -1.59, "O4": -1.61, "O5": -1.56, "O6": -1.65}, "mean_basin_volumes_Å3": {"Ba": 22.8, "Y": 12.4, "Si": 2.7, "B": 1.2, "O": 13.3, "F": 14.5}}, "ground_state": {"method": "r²SCAN", "program": "our DFT code", "energy_above_hull_meV_per_atom": 0, "magnetic_order": "none"}, "run_times": {"this_property": ["Our DFT code, r²SCAN single point with Bader charges (42 atoms, 96 k-points): 32 s on 16 vCPUs (AMD EPYC)."]}}